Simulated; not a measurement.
{"formula": "Au2O(SeO3)2", "space_group": "Pba2", "property": "dielectric response", "method": {"name": "r²SCAN perturbation theory for the field, and r²SCAN+rVV10 finite displacements for the vibrations, at 0 K", "program": "dft"}, "notes": ["The indices and the reflectance, at normal incidence, hold well below the gap and above the vibrations, and the polarisability is by Clausius and Mossotti's relation. A single permittivity is a mean over directions, and the single index and the reflectance follow from the mean electronic permittivity. The principal indices are listed lowest first, and the birefringence is their spread.", "Tensors have x along a and y in the plane of a and b, and a Born tensor is that of the atom at its site's listed position, with a row for each direction of the field. An element's sites are numbered in the structure's order.", "The listed frequencies are harmonic, at Γ and transverse, with each degenerate set given once. Stability away from Γ wasn't calculated.", "The static permittivity is for a cell that keeps its shape, so it leaves out any part from a piezoelectric strain.", "The values leave out spin–orbit coupling.", "The remaining notes are on the crystal's structure and ground state.", "In our tests on compounds of Rh, Ir, Pd, Pt or Au with oxygen or a halogen, the gap in r²SCAN+rVV10 was typically 30 to 50% narrower than HSE06's, which may itself be too wide."], "values": {"static_permittivity": 7.32, "electronic_permittivity": 5.09, "ionic_permittivity": 2.23, "refractive_index": 2.26, "principal_refractive_indices": [1.907, 2.38, 2.441], "birefringence": 0.534, "reflectance_below_the_gap": 0.149, "electronic_polarisability_Å3_per_formula_unit": 21.6, "static_permittivity_tensor": [[8.05, 0, 0], [0, 9.63, 0], [0, 0, 4.29]], "electronic_permittivity_tensor": [[5.67, 0, 0], [0, 5.96, 0], [0, 0, 3.64]], "born_charges_e": [{"site": "Au", "mean": 2.35, "tensor": [[2.6, -0.52, 1.13], [-0.77, 3.26, 0.83], [0.32, 0.36, 1.18]]}, {"site": "Se", "mean": 3.19, "tensor": [[3.28, -0.22, -1.82], [0.44, 4.13, 0.14], [-0.15, 0.09, 2.16]]}, {"site": "O1", "mean": -1.14, "tensor": [[-1.61, -0.65, 0], [-0.54, -0.74, 0], [0, 0, -1.06]]}, {"site": "O2", "mean": -1.63, "tensor": [[-0.73, 0.58, 0.44], [-0.1, -3.34, -1.15], [-0.02, -0.32, -0.81]]}, {"site": "O3", "mean": -1.84, "tensor": [[-3.13, 0.9, 0.47], [0.82, -1.41, -0.22], [-0.01, -0.05, -0.98]]}, {"site": "O4", "mean": -1.49, "tensor": [[-1.2, -1.33, 1.03], [-0.81, -2.26, 1.08], [-0.01, 0.27, -1.02]]}], "infrared_active_frequencies_cm-1": [46, 63, 78, 87, 97, 115, 134, 134, 149, 152, 162, 164, 188, 189, 192, 209, 226, 251, 252, 262, 263, 267, 277, 333, 336, 336, 473, 474, 480, 501, 529, 532, 537, 561, 572, 581, 598, 601, 658, 660, 680, 702, 716, 735, 801, 802, 804], "permittivity_that_each_adds": [0.0, 0.03, 0.0, 0.01, 0.0, 0.0, 0.0, 0.0, 0.01, 0.0, 0.01, 0.02, 0.02, 0.0, 0.0, 0.03, 0.03, 0.03, 0.18, 0.09, 0.0, 0.03, 0.02, 0.01, 0.0, 0.22, 0.02, 0.01, 0.0, 0.02, 0.01, 0.02, 0.01, 0.0, 0.0, 0.09, 0.03, 0.18, 0.66, 0.0, 0.33, 0.01, 0.02, 0.08, 0.0, 0.0, 0.02], "other_optical_frequencies_cm-1": [46, 64, 114, 145, 166, 195, 231, 286, 362, 465, 505, 558, 584, 704, 772, 797], "highest_polar_longitudinal_frequency_cm-1": 811}, "structure": {"cell": {"a": 6.911, "b": 11.419, "c": 3.977}, "sites": [["Au", "4c", 0.1927, 0.0645, 0], ["Se", "4c", 0.1059, 0.3271, 0.2644], ["O", "2a", 0, 0, 0.6879], ["O", "4c", 0.0324, 0.2107, 0.0148], ["O", "4c", 0.1223, 0.6247, 0.3614], ["O", "4c", 0.1587, 0.4173, 0.9298]], "relaxed_in": "r²SCAN+rVV10", "starting_structure": "a calculated one from the Materials Project"}, "ground_state": {"method": "r²SCAN+rVV10", "program": "dft", "energy_above_hull_meV_per_atom": 5, "magnetic_order": "none"}, "notes_on_the_results": {"notes": ["Light that passes straight through the layers has indices of 2.380 and 2.441, which differ by 0.061.", "For a field straight across the layers the static permittivity is 4.29. Of the 2.23 that the ions add to the mean permittivity, 0.66 comes from the vibration at 658 cm⁻¹ (kinetic energy 89% O and 11% Se), 0.33 from that at 680 cm⁻¹ (88% O and 11% Se) and 0.22 from that at 336 cm⁻¹ (91% O). The lowest vibration that adds 0.1 or more is at 252 cm⁻¹ (96% O), and adds 0.18. The polar vibrations' mean frequency, weighted by what each adds and taken over inverse squares, is 413 cm⁻¹. That leaves out those under 188 cm⁻¹, which together add only 0.08.", "The lowest optical vibration's kinetic energy is 61% Au, 23% Se and 16% O, and the highest one's 93% O."], "on_the_method": {"known_error": "In our tests against measurements, in r²SCAN, electronic permittivities over 5, in transition metals' compounds, were typically 16% too high (12 crystals), and static ones under 20 in those compounds were 13% off (10, mostly measured at room temperature)."}}, "run_times": {"this_property": ["r²SCAN+rVV10 finite-difference Γ-point phonons with their ground state (22 atoms, 48 k-points): 4.8 min on 16 vCPUs (AMD EPYC).", "r²SCAN DFPT permittivity and Born charges with their ground state (22 atoms, 48 k-points, further k-points of its own for the field's response): 75 s on 16 vCPUs (AMD EPYC).", "Together these used 98 vCPU-minutes."]}}